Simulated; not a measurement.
{"formula": "Mg30MnNbO32", "space_group": "P4/mmm", "property": "Bader charges", "method": {"name": "r²SCAN+U (U = 1.7 eV on Mn), with Bader's analysis of the density", "program": "our DFT code", "known_error": "In our tests on over 100 crystals, our DFT code's and VASP's mean charges of an element differed by 0.01 e in the median, and by about 0.3 e at most, in perchlorates, where our DFT code's match a calculation with all the electrons."}, "notes": ["Sites are numbered by element in the order of the structure's list, and are given only where an element's atoms differ by 0.05 e or more.", "A Bader charge is not an oxidation state: in a salt it's usually smaller, and in an alloy it also counts how the atoms share the space.", "Our own script averages the atoms' charges, and gives any maximum of the density on a bond between two like atoms of a non-metal or metalloid to those atoms.", "The remaining notes are on the crystal's structure and ground state.", "r²SCAN+U can choose the wrong magnetic order, or give one to a crystal that really has none."], "caution": "The crystal's structure or ground state is in some doubt; see the notes after the results.", "structure": {"cell": {"a": 8.465, "c": 8.464}, "sites": [["Mg", "1a", 0, 0, 0], ["Mg", "1c", 0.5, 0.5, 0], ["Mg", "2e", 0, 0.5, 0.5], ["Mg", "2f", 0, 0.5, 0], ["Mg", "4j", 0.2499, 0.2499, 0], ["Mg", "4k", 0.249, 0.249, 0.5], ["Mg", "8s", 0.2508, 0, 0.2488], ["Mg", "8t", 0.248, 0.5, 0.2479], ["Mn", "1b", 0, 0, 0.5], ["Nb", "1d", 0.5, 0.5, 0.5], ["O", "2g", 0, 0, 0.243], ["O", "2h", 0.5, 0.5, 0.2375], ["O", "4i", 0, 0.5, 0.2475], ["O", "4l", 0.2504, 0, 0], ["O", "4m", 0.2551, 0, 0.5], ["O", "4n", 0.2486, 0.5, 0], ["O", "4o", 0.2381, 0.5, 0.5], ["O", "8r", 0.25, 0.25, 0.2503]], "relaxed_in": "r²SCAN+U (U = 1.7 eV on Mn)", "starting_structure": "a calculated one from the Materials Project"}, "values": {"mean_charges_e": {"Mg": 1.74, "Mn": 1.46, "Nb": 1.38, "O": -1.72}, "charges_of_unlike_sites_e": {"O1": -1.7, "O2": -1.69, "O3": -1.74, "O4": -1.74, "O5": -1.7, "O6": -1.74, "O7": -1.69, "O8": -1.74}, "mean_basin_volumes_Å3": {"Mg": 4.5, "Mn": 9.0, "Nb": 13.7, "O": 14.0}}, "ground_state": {"method": "r²SCAN+U", "program": "our DFT code", "energy_above_hull_meV_per_atom": 56, "magnetic_order": "ferrimagnetic", "kind_of_order_is_decided_in_this_method": false}, "notes_on_the_results": {"notes": ["The remaining notes are on the crystal's structure and ground state.", "The lowest calculated mixture of competing phases rests on the fitted energy of Mn, with which that metal's compounds are usually off by 0.1 eV for each of its atoms, and seldom by over 0.3. Alloys and other metal-rich compounds of Mn are left out in r²SCAN+U, and one of them might lower the mixture.", "The magnetic order is undecided, since the lowest states are too close to rank with confidence.", "The crystal has moments on Nb, which has no U, and in our tests on such compounds the gap in r²SCAN+U was typically a third of HSE06's."]}, "run_times": {"this_property": ["Our DFT code, r²SCAN+U single point with Bader charges (64 atoms, 150 k-points, spin-polarised): 3.4 min on 16 vCPUs (Intel Xeon)."]}}